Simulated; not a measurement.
{"formula": "GaAlN2", "space_group": "P-4m2", "property": "lattice thermal conductivity", "of": {"temperature_K": 600}, "method": {"name": "the phonons' Boltzmann equation with three-phonon, four-phonon and isotope scattering, and wave-like tunnelling between branches, on forces from r²SCAN", "program": "The DFT code, phono3py 4.13 and FourPhonon 1.3, with our own scripts for the force constants", "known_error": "In our test of r²SCAN near 300 K on 44 crystals that are bonded in three dimensions, it lay typically 13% above single crystals' measured values and 50% above polycrystals', and one in ten was off by a factor of 2."}, "notes": ["Ga and Al are ordered here on sites with like surroundings, over which a real sample may mix them at random. The conductivity is the ordered model's. Scattering by disorder is left out, so the disordered alloy's may be several times lower, above all where it mixes unlike masses.", "The conductivity is a mean over directions, for the perfect lattice as it is at 0 K, whether or not that survives to this temperature.", "The force constants were fitted to the forces in 128 randomly displaced supercells, with Born charges found by perturbation theory with r²SCAN.", "The strongest bonds set the cubic forces' share, which says little of a loosely held atom.", "The carriers' medians are weighted by the heat that each mode carries, and that of the free path needn't be the product of the other two. These medians follow whichever modes still carry the heat, so more scattering can raise them.", "Branches are counted from the lowest at each wavevector.", "The phonons' mesh has 3,757 wavevectors, and a listed mode's share of the heat is that of all its equivalent wavevectors together. The modes nearest Γ also stand for the longer waves that the mesh misses, so their shares, and those of the lowest frequencies, depend on the mesh.", "The grains' walls are taken to scatter every phonon. The values by axis within one grain have the bulk crystal's tunnelling.", "Wavevectors q are in the reciprocal axes of the conventional cell.", "The remaining notes are on the crystal's structure and ground state.", "The gap in r²SCAN is typically 20 to 30% too narrow, by our tests."], "caution": "The crystal's structure or ground state is in some doubt; see the notes after the results.", "values": {"conductivity_W_per_m_K": 57, "conductivity_by_axis_W_per_m_K": {"a": 63, "b": 63, "c": 45}, "isotopically_pure_conductivity_W_per_m_K": 58, "conductivity_in_100_nm_grains_W_per_m_K": 29, "conductivity_by_axis_within_one_100_nm_grain_W_per_m_K": {"a": 34, "b": 34, "c": 19}, "frequency_below_which_heat_is_carried_in_100_nm_grains_cm-1": {"50%": 170, "90%": 348}, "percent_of_heat_by_the_lowest_three_branches_in_100_nm_grains": 68, "lattice_thermal_diffusivity_mm2_per_s": 17, "isochoric_heat_capacity_MJ_per_m3_K": 3.36, "heat_carriers": {"median_free_path_nm": 100, "median_speed_km_per_s": 5.0, "median_lifetime_ps": 21, "percent_of_heat_capacity_that_carries_half_the_heat": 1.9}, "frequency_below_which_heat_is_carried_cm-1": {"50%": 128, "90%": 315}, "percent_of_heat_by_frequency_cm-1": {"0 to 50": 10, "50 to 100": 25, "100 to 150": 27, "150 to 200": 15, "200 to 250": 5, "250 to 300": 7, "300 to 350": 8, "over 350": 4}, "percent_of_heat_by_branch": {"1": 32, "2": 25, "3": 23, "4": 13, "5": 5, "6": 1, "7 to 12": 1}, "modes_that_carry_the_most_heat": [{"branch": 3, "at": "q = (1/17, 0, 0)", "equivalent_wavevectors": 4, "frequency_cm-1": 58, "speed_km_per_s": 9.0, "lifetime_ps": 100, "percent_of_heat": 2.9}, {"branch": 3, "at": "q = (1/17, 0, 1/13)", "equivalent_wavevectors": 8, "frequency_cm-1": 82, "speed_km_per_s": 9.4, "lifetime_ps": 38, "percent_of_heat": 1.9}, {"branch": 3, "at": "q = (1/17, 1/17, 1/13)", "equivalent_wavevectors": 8, "frequency_cm-1": 93, "speed_km_per_s": 8.4, "lifetime_ps": 51, "percent_of_heat": 1.9}, {"branch": 3, "at": "q = (0, 0, 1/13)", "equivalent_wavevectors": 2, "frequency_cm-1": 46, "speed_km_per_s": 7.9, "lifetime_ps": 180, "percent_of_heat": 1.8}, {"branch": 1, "at": "q = (1/17, 0, 1/13)", "equivalent_wavevectors": 8, "frequency_cm-1": 37, "speed_km_per_s": 4.3, "lifetime_ps": 130, "percent_of_heat": 1.3}, {"branch": 3, "at": "q = (2/17, 1/17, 1/13)", "equivalent_wavevectors": 16, "frequency_cm-1": 132, "speed_km_per_s": 8.2, "lifetime_ps": 21, "percent_of_heat": 1.2}, {"branch": 1, "at": "q = (1/17, 0, 0)", "equivalent_wavevectors": 4, "frequency_cm-1": 24, "speed_km_per_s": 3.8, "lifetime_ps": 230, "percent_of_heat": 1.2}, {"branch": 3, "at": "q = (1/17, 1/17, 0)", "equivalent_wavevectors": 4, "frequency_cm-1": 70, "speed_km_per_s": 7.7, "lifetime_ps": 64, "percent_of_heat": 1.1}], "heat_capacity_weighted_anharmonic_linewidth_percent_of_frequency": 0.81, "cubic_forces_at_classical_thermal_displacements_percent_of_harmonic": 18, "four_phonon_percent_of_heat_carrying_phonons_scattering": 5, "tunnelling_percent_of_conductivity": 0}, "structure": {"cell": {"a": 3.139, "c": 4.423}, "sites": [["Ga", "1a", 0, 0, 0], ["Al", "1c", 0.5, 0.5, 0.5], ["N", "2g", 0, 0.5, 0.2609]], "relaxed_in": "r²SCAN", "starting_structure": "a calculated one from the Open Quantum Materials Database"}, "ground_state": {"method": "r²SCAN", "program": "dft", "energy_above_hull_meV_per_atom": 16, "magnetic_order": "none"}, "notes_on_the_results": {"notes": ["The conductivity would be 6% higher without four-phonon scattering, and 3% lower in the relaxation-time approximation.", "Our own correction for the longest sound waves, which phono3py's mesh samples poorly, gives 7% of the conductivity.", "By the fitted force constants, the lowest optical mode at Γ is 264 cm⁻¹, moving the atoms mostly perpendicular to c, with 47% of its kinetic energy on Al, 36% on Ga and 18% on N; and the lowest mode of the waves that double the cell, at R, is 146 cm⁻¹, moving the atoms mostly perpendicular to c, with 90% of its kinetic energy on Ga and 10% on N.", "A separate calculation of its harmonic spectrum, by frozen waves, found no imaginary mode at its own wavevectors.", "The remaining notes are on the crystal's structure and ground state.", "Another structure of this formula, one from the Materials Project in space group P3m1, lies 8 meV per atom below the crystal."]}, "run_times": {"this_property": ["Drawing of randomly displaced supercells: 1 s on 4 vCPUs (AMD EPYC).", "r²SCAN single point, 132 runs: from 5 s (16 atoms, 12 k-points) to 19 s (32 atoms, 24 k-points) on 4 vCPUs, summing to 20 min.", "r²SCAN DFPT permittivity and Born charges with their ground state (4 atoms, 192 k-points, further k-points of its own for the field's response): 10 s on 4 vCPUs (AMD EPYC).", "phono3py and FourPhonon, phonon Boltzmann transport with three-phonon scattering and randomly sampled four-phonon processes, after a fit of force constants to given forces (4 atoms, 3,757 three-phonon q-points): 2.4 min on 16 vCPUs (AMD EPYC).", "Together these used 2.0 vCPU-hours."]}}